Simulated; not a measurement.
{"formula": "Li3PaNp3S8", "space_group": "R-3m", "property": "relaxed structure and formation energy", "method": {"name": "r²SCAN", "program": "dft", "known_error": "On compounds of Pa to Cm in our tests, with or without rVV10, it missed over 50 measured formation enthalpies by 0.07 to 0.08 eV per atom and 147 volumes by 2.2% on average."}, "notes": ["A learned potential took the relaxation's first steps, and DFT finished it. No distortion of lower symmetry was looked for, except any that an order of spins or orbitals brings, so the crystal may be unstable against one.", "The hull is built from a list of measured and predicted phases of these elements, in the same method. Most of those were relaxed by a learned potential and then loosely by DFT, which in a few left the potential's cell as it was.", "In our tests the cohesive energies of Th to Cm missed by up to 1 eV per atom.", "A label such as S1 counts that element's sites, in the structure's order.", "The formation energy is relative to bcc Li, tetragonal Pa, α-Np and orthorhombic S₈.", "Our list of phases has no other structure of this formula, so none was compared.", "Few compounds of Pa have been made, so a missing competing phase is likelier than usual.", "A partly filled 5f shell has several states in r²SCAN, and a calculation can end in one that is up to 0.1 eV per atom above the lowest, with another gap and another ranking of the magnetic orders.", "The moments on protactinium and neptunium are the spins alone, without the orbital moment, which opposes the spin and is usually as large or larger. The real moments on protactinium and neptunium, and their order, may be quite different, or they may vanish.", "Protactinium and neptunium have no stable isotopes, so this crystal is radioactive.", "r²SCAN can choose the wrong magnetic order, or give one to a crystal that really has none."], "caution": "Some of these results are doubtful; see the notes after them.", "structure": {"cell": {"a": 8.13, "c": 18.365}, "sites": [["Li", "9d", 0.5, 0, 0.5], ["Pa", "3a", 0, 0, 0], ["Np", "9e", 0.5, 0, 0], ["S", "6c", 0, 0, 0.2501], ["S", "18h", 0.1612, 0.8388, 0.0823]], "relaxed_in": "r²SCAN", "before_relaxation": {"source": "a calculated one from the Alexandria database", "left_out_as_compressed": true, "compared_with": "the relaxed cell, which is over 3% larger"}}, "values": {"formation_energy_eV_per_atom": -1.891, "energy_above_hull_meV_per_atom": 48, "cohesive_energy_eV_per_atom": 5.08, "band_gap_eV": 0.3, "gap_is_direct": true, "least_direct_gap_eV": 0.3, "density_g_per_cm3": 5.78, "volume_Å3_per_atom": 23.36, "magnetic_order": "antiferromagnetic", "kind_of_order_is_decided_in_this_method": false, "net_moment_μB_per_formula_unit": 0.0, "dimensions_of_bonding": 3, "is_polar": false, "nearest_neighbours_Å": {"Pa–S": 2.73, "Li–S": 2.78, "Np–S": 2.8}, "neighbours": {"Li": "6 S (4 at 2.78 and 2 at 2.80 Å) [LiS₆ octahedron, angles 87 to 93°]", "Pa": "6 S at 2.73 Å [PaS₆ octahedron]", "Np": "6 S (2 at 2.80 and 4 at 2.82 Å) [NpS₆ octahedron, angles 84 to 96°]", "S1": "3 Np at 2.80 Å and 3 Li at 2.80 Å", "S2": "1 Pa at 2.73 Å, 2 Li at 2.78 Å and 2 Np at 2.82 Å"}, "shortest_distances_of_other_pairs_Å": {"Li–Pa": 3.86, "Li–Np": 3.86}, "lowest_mixture_of_other_formulas": [{"formula": "PaNp2S5", "space_group": "Pnma", "share_of_atoms": 0.533, "formation_energy_eV_per_atom": -2.104, "structure_is_from": "Alexandria"}, {"formula": "Li2S", "space_group": "Fm-3m", "share_of_atoms": 0.3, "formation_energy_eV_per_atom": -1.511, "structure_is_from": "the Materials Project"}, {"formula": "Np2S3", "space_group": "Pnma", "share_of_atoms": 0.167, "formation_energy_eV_per_atom": -2.181, "structure_is_from": "the Materials Project"}], "energy_above_that_mixture_meV_per_atom": 48}, "notes_on_the_results": {"notes": ["Through its 6 S, Li shares edges with 4 Li, 2 Pa and 4 Np, and corners with 6 Np. Through its 6 S, Pa shares edges with 6 Li and 6 Np. Through its 6 S, Np shares edges with 4 Li, 2 Pa and 4 Np, and corners with 6 Li.", "The magnetic order is undecided, since the lowest states are too close to rank with confidence.", "The gap depends on the order: in r²SCAN and on the same k-points, another state, with a net moment of 5.0 μB per formula unit, has a gap that is 0.11 eV narrower.", "Its gap is called direct or indirect in the zone of the magnetic cell, which is twice as large as the crystal's primitive cell and folds its bands. r²SCAN puts the filled 5f levels of protactinium and neptunium too high and the empty ones too low, so the real gap may be much wider than r²SCAN's.", "Its bands and formation energy have no values with spin–orbit coupling, since the further runs for that didn't find the crystal's magnetic state again. In r²SCAN their gaps are 0.24 eV with it and none without it, on their own k-mesh."]}, "run_times": {"relaxation_and_ground_state": ["The learned potential PET-OMat, first guess at the structure, which DFT may not use (15 atoms): 8 s on 4 vCPUs (AMD EPYC).", "r²SCAN single point, 3 runs (15 atoms, spin-polarised): from 25 s (98 k-points, light settings) to 65 s (3×3×3 k-mesh) on 4 vCPUs (AMD EPYC), summing to 2.2 min.", "r²SCAN single point, 12 runs (spin-polarised): from 24 s (15 atoms, 98 k-points, light settings) to 11 min (30 atoms, 64 k-points, light settings) on 16 vCPUs, summing to 28 min.", "r²SCAN relaxation, 8 runs (spin-polarised): from 1.9 min (30 atoms, 64 k-points, 2 steps) to 6.7 min (30 atoms, 32 k-points, 6 steps) on 16 vCPUs (Intel Xeon), summing to 34 min.", "r²SCAN single point with band energies, 3 runs (30 atoms, spin-polarised): from 68 s (64 k-points, bands at 3 k-points) to 4.2 min (64 k-points, bands at 39 k-points) on 16 vCPUs, summing to 8.4 min.", "r²SCAN+SOC single point with band energies, 2 runs (30 atoms, 25 k-points): 5.0 min (bands at 8 k-points) and 10 min (with a search for the band edges over many further k-points) on 16 vCPUs (AMD EPYC).", "Together these used 23 vCPU-hours."]}}